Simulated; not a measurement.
{"formula": "FeIr", "space_group": "Pnma", "property": "a calculation that gave no result", "of": {"calculation": "magnetocrystalline anisotropy", "settings": {"functional": "r2SCAN", "self-consistent": false}}, "method": {"name": "magnetocrystalline anisotropy, for the crystal as relaxed in r²SCAN", "program": "dft"}, "notes": ["The remaining notes are on the crystal's structure and ground state.", "r²SCAN puts the magnetic metals Cr, Fe and Co too low in energy beside many of their compounds, so one that has been made can seem unstable, most of all where that element is among its competing phases.", "r²SCAN can give a metal moments that are too large, or that the real one lacks, and can choose the wrong order."], "caution": "The crystal's structure or ground state is in some doubt; see the notes after the results.", "structure": {"cell": {"a": 4.697, "b": 4.29, "c": 5.232}, "sites": [["Fe", "4c", 0.0885, 0.25, 0.1288], ["Ir", "4c", 0.0959, 0.25, 0.6303]], "relaxed_in": "r²SCAN", "starting_structure": "a calculated one from the Alexandria database"}, "ground_state": {"method": "r²SCAN", "program": "dft", "energy_above_hull_meV_per_atom": 118, "magnetic_order": "antiferromagnetic"}, "notes_on_the_results": {"notes": ["The anisotropy is not settled, since spin–orbit coupling cants the spins or mixes the levels too strongly for second variation to hold. Second variation gives K = 692.23 MJ/m³, which isn't given as a value. Spin–orbit coupling is added to the collinear state by second variation. In r²SCAN the spin moments within atomic spheres are Fe ±3.02 and ±2.99; Ir ±0.09 μB. The finest k-mesh has 1,600 points, with 121 empty bands and a smearing of 0.1 eV.", "The remaining notes are on the crystal's structure and ground state.", "The crystal lies 118 meV per atom above another structure of this formula, one built by analogy with a form of FeRh, in space group Pm-3m.", "In its magnetic order, a distortion strains the crystal by up to 0.7% and shifts atoms by up to 0.02 Å, which is averaged out in the structure that is given."]}, "run_times": {"this_calculation": ["r²SCAN single point with force-theorem magnetic anisotropy, 2 runs (16 atoms, 200 k-points, spin-polarised): 2.2 min and 6.1 min (1,600-point k-mesh for the non-self-consistent bands) on 16 vCPUs (AMD EPYC).", "pymatgen, Ewald sums of magnetic dipoles: 1 s on 4 vCPUs (AMD EPYC).", "Together these used 2.2 vCPU-hours."]}}